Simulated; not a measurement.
{"formula": "Mg2Ag8In", "space_group": "Imm2", "property": "Bader charges", "method": {"name": "r²SCAN, with Bader's analysis of the density", "program": "our DFT code", "known_error": "In our tests on over 100 crystals, our DFT code's and VASP's mean charges of an element differed by 0.01 e in the median, and by about 0.3 e at most, in perchlorates, where our DFT code's match a calculation with all the electrons."}, "notes": ["Sites are numbered by element in the order of the structure's list, and are given only where an element's atoms differ by 0.05 e or more.", "A Bader charge is not an oxidation state: in a salt it's usually smaller, and in an alloy it also counts how the atoms share the space.", "Our own script averages the atoms' charges, and gives any maximum of the density on a bond between two like atoms of a non-metal or metalloid to those atoms.", "Electrons between the atoms, as in an electride, count as an atom's unless the density has a maximum there."], "values": {"mean_charges_e": {"Mg": 1.55, "Ag": -0.44, "In": 0.43}, "charges_of_unlike_sites_e": {"Ag1": -0.65, "Ag2": -0.47, "Ag3": -0.36, "Ag4": -0.62, "Ag5": -0.23}, "mean_basin_volumes_Å3": {"Mg": 6.6, "Ag": 21.2, "In": 19.9}}, "structure": {"cell": {"a": 4.44, "b": 12.622, "c": 7.242}, "sites": [["Mg", "4d", 0, 0.35, 0], ["Ag", "2a", 0, 0, 0.4954], ["Ag", "2b", 0, 0.5, 0.281], ["Ag", "4d", 0, 0.1539, 0.7833], ["Ag", "4d", 0, 0.1961, 0.2858], ["Ag", "4d", 0, 0.3462, 0.5645], ["In", "2a", 0, 0, 0.0882]], "relaxed_in": "r²SCAN", "starting_structure": "a calculated one from the Alexandria database"}, "ground_state": {"method": "r²SCAN", "program": "our DFT code", "energy_above_hull_meV_per_atom": 43, "magnetic_order": "none"}, "run_times": {"this_property": ["Our DFT code, r²SCAN single point with Bader charges (11 atoms, 480 k-points): 52 s on 4 vCPUs (AMD EPYC)."]}}